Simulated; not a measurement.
{"formula": "Y6SbTe3Se2", "space_group": "C2/m", "property": "Bader charges", "method": {"name": "r²SCAN+rVV10, with Bader's analysis of the density", "program": "our DFT code", "known_error": "In our tests on over 100 crystals, our DFT code's and VASP's mean charges of an element differed by 0.01 e in the median, and by about 0.3 e at most, in perchlorates, where our DFT code's match a calculation with all the electrons."}, "notes": ["A Bader charge is not an oxidation state: in a salt it's usually smaller, and in an alloy it also counts how the atoms share the space.", "Our own script averages the atoms' charges, and gives any maximum of the density on a bond between two like atoms of a non-metal or metalloid to those atoms.", "Electrons between the atoms, as in an electride, count as an atom's unless the density has a maximum there.", "The values leave out spin–orbit coupling."], "values": {"mean_charges_e": {"Y": 1.66, "Sb": -1.96, "Te": -1.49, "Se": -1.76}, "mean_basin_volumes_Å3": {"Y": 16.9, "Sb": 40.0, "Te": 40.5, "Se": 32.4}}, "structure": {"cell": {"a": 7.333, "b": 12.699, "c": 7.449, "beta": 109.25}, "sites": [["Y", "4i", 0.2728, 0, 0.7788], ["Y", "8j", 0.2483, 0.1725, 0.2243], ["Sb", "2a", 0, 0, 0], ["Te", "2d", 0, 0.5, 0.5], ["Te", "4h", 0, 0.1627, 0.5], ["Se", "4g", 0, 0.3322, 0]], "relaxed_in": "r²SCAN+rVV10", "starting_structure": "a calculated one from the Alexandria database"}, "ground_state": {"method": "r²SCAN+rVV10", "program": "our DFT code", "energy_above_hull_meV_per_atom": 37, "magnetic_order": "none"}, "run_times": {"this_property": ["Our DFT code, r²SCAN+rVV10 single point with Bader charges (12 atoms, 256 k-points): 23 s on 16 vCPUs (AMD EPYC)."]}}